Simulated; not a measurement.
{"formula": "CaYZnAl", "space_group": "P4mm", "property": "magnetic moments under pressure", "method": {"name": "r²SCAN, from cells of slightly less and more volume with the shape and atoms relaxed, at 0 K", "program": "dft", "known_error": "In our tests of r²SCAN on three strongly magnetic metals, the net moment's fall with pressure was within 12% of the measured one in two of them, but three times too small in YFe₂, and in 29 crystals whose d ln m/d ln V was 1 or more, another meta-GGA found no magnetic order in half, and typically differed by a factor of two in the rest."}, "caution": "The crystal's structure or ground state is in some doubt; see the notes after the results.", "values": {"log_moment_slope_with_log_volume": -0.65, "hydrostatic_bulk_modulus_GPa": 48.9}, "structure": {"cell": {"a": 3.602, "c": 7.41}, "sites": [["Ca", "1a", 0, 0, 0], ["Y", "1a", 0, 0, 0.4838], ["Zn", "1b", 0.5, 0.5, 0.2555], ["Al", "1b", 0.5, 0.5, 0.7302]], "relaxed_in": "r²SCAN", "starting_structure": "a calculated one from the Alexandria database"}, "ground_state": {"method": "r²SCAN", "program": "dft", "energy_above_hull_meV_per_atom": 64, "magnetic_order": "ferromagnetic", "kind_of_order_is_decided_in_this_method": false}, "notes_on_the_results": {"notes": ["With 2% less and more volume (steps of 0.02 in ln V), and the shape and atoms relaxed, in the same magnetic order, the pressure changes by +1.02 and −0.94 GPa, which is a bulk modulus of 48.9 GPa. Each 1% of volume changes a by 0.36% and c by 0.28%.", "The integral of the spin density's size, which is 0.05 μB per atom, changes by +1.09% when squeezed and by −1.51% when stretched, so d ln m/d ln V is −0.65. The net moment changes by +0.003 and −0.004 μB per formula unit.", "The remaining notes are on the crystal's structure and ground state.", "The magnetic order is undecided, since the lowest states are too close to rank with confidence. DFT often gives a metal weak moments that the real one lacks, so this one's may not be real."]}, "run_times": {"this_property": ["r²SCAN relaxation in a fixed cell, 5 runs (4 atoms, 2,250 k-points, spin-polarised): from 16 s (1 step) to 40 s (5 steps) on 16 vCPUs, summing to 2.3 min."]}}